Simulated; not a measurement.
{"formula": "Pd12SiBi3", "space_group": "P4/mmm", "property": "relaxed structure and formation energy", "method": {"name": "r²SCAN", "program": "dft", "known_error": "On alloys and other crystals with few anions or none in our tests, it missed measured formation enthalpies by 0.05 eV per atom and volumes by 1.5% on average. Its competing phases and elements may have used any of our builds. Put on one zero, their energies agreed within 0.13 meV per atom in nine of ten, but about one magnetic run in fifty ended in another state."}, "notes": ["A learned potential took the relaxation's first steps, and DFT finished it. No distortion of lower symmetry was looked for, except any that an order of spins or orbitals brings, so the crystal may be unstable against one.", "The values with spin–orbit coupling rest on a further run, with no atom moved. All the others leave it out. In our tests on four compounds of Pb, formation energies lay 0.12 eV per atom below measured enthalpies on average without the coupling, and 0.03 below with it.", "The hull is built from a list of measured and predicted phases of these elements, in the same method. Most of those were relaxed by a learned potential and then loosely by DFT, which in a few left the potential's cell as it was.", "In our tests the cohesive energies of 22 transition metals missed by 0.4 eV per atom on average, and a compound carries its elements' errors in proportion.", "Without spin–orbit coupling, which lowers free atoms of Tl, Pb, Bi and Po, the cohesive energy is too high.", "The states at the Fermi level are averaged over about 0.1 eV.", "A label such as Pd1 counts that element's sites, in the structure's order.", "The formation energy is relative to fcc Pd (ferromagnetic in r²SCAN, unlike the real metal; the moments lower that metal by about 10 meV per Pd atom), diamond Si and rhombohedral Bi.", "Our list of phases has no other structure of this formula, so none was compared."], "structure": {"cell": {"a": 4.062, "c": 16.017}, "sites": [["Pd", "1a", 0, 0, 0], ["Pd", "1b", 0, 0, 0.5], ["Pd", "2g", 0, 0, 0.2399], ["Pd", "4i", 0, 0.5, 0.1076], ["Pd", "4i", 0, 0.5, 0.3706], ["Si", "1c", 0.5, 0.5, 0], ["Bi", "1d", 0.5, 0.5, 0.5], ["Bi", "2h", 0.5, 0.5, 0.2402]], "relaxed_in": "r²SCAN", "before_relaxation": {"source": "a calculated one from the Alexandria database", "space_group": "P4/mmm", "cell": {"a": 4.108, "c": 16.097}, "sites": [["Pd", "1a", 0, 0, 0], ["Pd", "1b", 0, 0, 0.5], ["Pd", "2g", 0, 0, 0.24], ["Pd", "4i", 0, 0.5, 0.1075], ["Pd", "4i", 0, 0.5, 0.3706], ["Si", "1c", 0.5, 0.5, 0], ["Bi", "1d", 0.5, 0.5, 0.5], ["Bi", "2h", 0.5, 0.5, 0.2402]]}}, "values": {"formation_energy_eV_per_atom": -0.249, "energy_above_hull_meV_per_atom": 83, "cohesive_energy_eV_per_atom": 4.04, "band_gap_eV": 0.0, "states_at_fermi_level_per_eV_per_atom": 0.69, "unenhanced_sommerfeld_coefficient_mJ_per_K2_per_mol_of_atoms": 1.63, "density_g_per_cm3": 12.14, "volume_Å3_per_atom": 16.52, "magnetic_order": "none", "formation_energy_with_spin_orbit_eV_per_atom": -0.21, "band_gap_with_spin_orbit_eV": 0.0, "states_at_fermi_level_with_spin_orbit_per_eV_per_atom": 0.64, "dimensions_of_bonding": 3, "is_polar": false, "nearest_neighbours_Å": {"Pd–Pd": 2.66, "Pd–Si": 2.66, "Pd–Bi": 2.87}, "neighbours": {"Pd1": "8 Pd at 2.66 Å and 4 Si at 2.87 Å [cuboctahedron]", "Pd2 and Pd3": "4 Bi at 2.87 Å and 8 Pd at 2.90 to 2.93 Å [cuboctahedron]", "Pd4": "8 Pd (2 at 2.66, 4 at 2.87 and 2 at 2.93 Å), 2 Si at 2.66 Å and 2 Bi at 2.94 Å [cuboctahedron]", "Pd5": "8 Pd (4 at 2.87, 2 at 2.90 and 2 at 2.92 Å) and 4 Bi (2 at 2.90 and 2 at 2.91 Å) [cuboctahedron]", "Si": "12 Pd (8 at 2.66 and 4 at 2.87 Å) [cuboctahedron]", "Bi1 and Bi2": "12 Pd at 2.87 to 2.94 Å [cuboctahedron]"}, "shortest_distances_of_other_pairs_Å": {"Si–Bi": 3.85}, "lowest_mixture_of_other_formulas": [{"formula": "Pd3Bi", "space_group": "Pmma", "share_of_atoms": 0.75, "formation_energy_eV_per_atom": -0.239, "structure_is_from": "the Materials Project"}, {"formula": "Pd3Si", "space_group": "Pnma", "share_of_atoms": 0.25, "formation_energy_eV_per_atom": -0.608, "structure_is_from": "the Materials Project"}], "energy_above_that_mixture_meV_per_atom": 83}, "notes_on_the_results": {"notes": ["No lower state came from starting with parallel or opposed spins."]}, "run_times": {"relaxation_and_ground_state": ["The learned potential PET-MAD, first guess at the structure, which DFT may not use (16 atoms): 15 s on 4 vCPUs (AMD EPYC).", "r²SCAN single point, 10 runs (16 atoms): from 19 s (144 k-points, light settings) to 71 s (144 k-points, spin-polarised, light settings) on 4 vCPUs (Intel Xeon), summing to 6.9 min.", "r²SCAN single point, 2 runs (spin-polarised, light settings): 20 s (16 atoms, 144 k-points) and 31 s (32 atoms, 72 k-points) on 16 vCPUs (Intel Xeon).", "r²SCAN relaxation (16 atoms, 243 k-points, 4 steps): 16 s on 16 vCPUs (Intel Xeon).", "r²SCAN single point with band energies (16 atoms, 196 k-points, bands at 103 k-points): 21 s on 16 vCPUs (Intel Xeon).", "r²SCAN single point with density of states (16 atoms, 98 k-points, 784-point k-mesh for the density of states): 13 s on 16 vCPUs (Intel Xeon).", "r²SCAN+SOC single point with density of states (16 atoms, 98 k-points, 784-point k-mesh for the density of states): 95 s on 16 vCPUs (Intel Xeon).", "Together these used 81 vCPU-minutes."]}}